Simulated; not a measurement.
{"formula": "Sr2Mg12Au7", "space_group": "P-6", "property": "relaxed structure and formation energy", "method": {"name": "r²SCAN", "program": "our DFT code", "known_error": "On alloys and other crystals with few anions or none in our tests, it missed measured formation enthalpies by 0.05 eV per atom and volumes by 1.5% on average. Its competing phases and elements may have used any of our builds. Put on one zero, their energies agreed within 0.13 meV per atom in nine of ten, but about one magnetic run in fifty ended in another state."}, "notes": ["A learned potential took the relaxation's first steps, and DFT finished it. No distortion of lower symmetry was looked for, except any that an order of spins or orbitals brings, so the crystal may be unstable against one.", "The values with spin–orbit coupling rest on a further run, with no atom moved. All the others leave it out. In our tests on six compounds, our DFT code and VASP differed by 0.01 eV per atom on average in the coupling's effect on the formation energy.", "The hull is built from a list of measured and predicted phases of these elements, in the same method. Most of those were relaxed by a learned potential and then loosely by DFT, which in a few left the potential's cell as it was.", "In our tests the cohesive energies of 22 transition metals missed by 0.4 eV per atom on average, and a compound carries its elements' errors in proportion.", "The states at the Fermi level are averaged over about 0.1 eV.", "A label such as Sr1 counts that element's sites, in the structure's order.", "The formation energy is relative to fcc Sr (ferromagnetic in r²SCAN, unlike the real metal; the moments lower that metal by about 8 meV per Sr atom), hcp Mg and fcc Au.", "Our list of phases has no other structure of this formula, so none was compared."], "values": {"formation_energy_eV_per_atom": -0.568, "energy_above_hull_meV_per_atom": 0, "cohesive_energy_eV_per_atom": 2.86, "band_gap_eV": 0.0, "states_at_fermi_level_per_eV_per_atom": 0.43, "unenhanced_sommerfeld_coefficient_mJ_per_K2_per_mol_of_atoms": 1.02, "density_g_per_cm3": 6.76, "volume_Å3_per_atom": 21.6, "magnetic_order": "none", "formation_energy_with_spin_orbit_eV_per_atom": -0.584, "band_gap_with_spin_orbit_eV": 0.0, "states_at_fermi_level_with_spin_orbit_per_eV_per_atom": 0.43, "dimensions_of_bonding": 3, "is_polar": false, "nearest_neighbours_Å": {"Mg–Au": 2.67, "Sr–Au": 3.38}, "neighbours": {"Sr1": "6 Au at 3.38 Å and 12 Mg (6 at 3.64, 3 at 3.75 and 3 at 3.85 Å)", "Sr2": "6 Au at 3.40 Å and 9 Mg (6 at 3.58 and 3 at 3.79 Å)", "Mg1 and Mg3": "4 Au at 2.73 to 2.83 Å, 5 Mg at 3.06 to 3.40 Å and 3 Sr at 3.58 to 3.85 Å", "Mg2": "4 Au (1 at 2.67, 2 at 2.74 and 1 at 2.75 Å), 7 Mg at 3.06 to 3.24 Å and 1 Sr at 3.75 Å", "Mg4": "5 Au (1 at 2.87, 2 at 2.99 and 2 at 3.00 Å) and 9 Mg at 3.21 to 3.65 Å", "Au1": "9 Mg (3 at 2.67 and 6 at 3.00 Å) [tricapped trigonal prism]", "Au2": "7 Mg at 2.73 to 2.99 Å and 2 Sr at 3.40 Å", "Au3": "7 Mg at 2.74 to 2.87 Å and 2 Sr at 3.38 Å"}, "lowest_mixture_of_other_formulas": [{"formula": "SrMg6Au4", "space_group": "P-6m2", "share_of_atoms": 0.655, "formation_energy_eV_per_atom": -0.579, "structure_is_from": "Alexandria"}, {"formula": "SrMg4Au2", "space_group": "P4_2/mnm", "share_of_atoms": 0.25, "formation_energy_eV_per_atom": -0.538, "structure_is_from": "Alexandria"}, {"formula": "Mg3Au", "space_group": "P6_3cm", "share_of_atoms": 0.095, "formation_energy_eV_per_atom": -0.434, "structure_is_from": "the Materials Project"}], "energy_above_that_mixture_meV_per_atom": -14}, "structure": {"cell": {"a": 11.094, "c": 4.256}, "sites": [["Sr", "1a", 0, 0, 0], ["Sr", "1d", "1/3", "2/3", 0.5], ["Mg", "3j", 0.1009, 0.3865, 0], ["Mg", "3j", 0.3898, 0.2119, 0], ["Mg", "3k", 0.0501, 0.7627, 0.5], ["Mg", "3k", 0.5427, 0.1145, 0.5], ["Au", "1e", "2/3", "1/3", 0], ["Au", "3j", 0.0736, 0.6177, 0], ["Au", "3k", 0.2552, 0.0417, 0.5]], "relaxed_in": "r²SCAN", "before_relaxation": {"source": "a calculated one from the Alexandria database", "space_group": "P-6", "cell": {"a": 11.089, "c": 4.366}, "sites": [["Sr", "1a", 0, 0, 0], ["Sr", "1d", "1/3", "2/3", 0.5], ["Mg", "3j", 0.1024, 0.3855, 0], ["Mg", "3j", 0.3882, 0.21, 0], ["Mg", "3k", 0.049, 0.7601, 0.5], ["Mg", "3k", 0.5453, 0.119, 0.5], ["Au", "1e", "2/3", "1/3", 0], ["Au", "3j", 0.0721, 0.6161, 0], ["Au", "3k", 0.2553, 0.0407, 0.5]]}}, "notes_on_the_results": {"notes": ["The relaxed crystal is itself among the listed phases, one from Alexandria.", "No lower state came from starting with parallel spins."]}, "run_times": {"relaxation_and_ground_state": ["The learned potential PET-MAD, first guess at the structure, which DFT may not use (21 atoms): 11 s on 4 vCPUs (Intel Xeon).", "Our DFT code, r²SCAN single point, 2 runs (21 atoms): 50 s (128 k-points, light settings) and 75 s (24 k-points, spin-polarised) on 4 vCPUs (Intel Xeon).", "Our DFT code, r²SCAN single point, 3 runs (21 atoms): from 25 s to 32 s (both of those: 128 k-points, spin-polarised, light settings) on 16 vCPUs (Intel Xeon), summing to 86 s.", "Our DFT code, r²SCAN relaxation (21 atoms, 144 k-points, 5 steps): 13 s on 16 vCPUs (AMD EPYC).", "Our DFT code, r²SCAN single point with band energies (21 atoms, 144 k-points, bands at 72 k-points): 63 s on 16 vCPUs (Intel Xeon).", "Our DFT code, r²SCAN single point with density of states (21 atoms, 63 k-points, 504-point k-mesh for the density of states): 40 s on 16 vCPUs (Intel Xeon).", "Our DFT code, r²SCAN+SOC single point with density of states (21 atoms, 63 k-points, 504-point k-mesh for the density of states): 2.9 min on 16 vCPUs (Intel Xeon).", "Together these used 1.8 vCPU-hours."]}}